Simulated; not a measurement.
{"series": "P in place of the X (X is the site's own atom), at the dangling bond that H123 leaves in a stack of SiO₂ on Si(110), and in stacks of the same bonding, by the channel's share of Ge", "what_changes": "the channel's share of Ge", "about": "These values are gathered from the members' own records, and the series may have further members that aren't given here. A pair of members is compared in the methods that have both. The methods disagree on it if two put it in opposite orders, each by more than any stated margin, and it's otherwise too close to tell if one is within that margin. Signs are counted likewise. A percentage is null where the mean size is within the margin. Agreement between methods doesn't show that they're right.", "quantities": [{"quantity": "the energy that passivation takes up, in eV, with atoms exchanged with their elements and the Fermi level at mid-gap in the material that each member names", "methods_and_checks": [{"for": ["0%: a dangling bond on Si, backed by two O and one Si, with Si"], "about": "Plane-wave PAW DFT, with waves that fade out about a cutoff of 510 eV and end at 561, the one k-point (¼, ¼, ¼) and 0.01 eV of Gaussian smearing. The meta-GGA r²SCAN and the screened hybrid HSE06 each relaxed all the atoms, at a fixed lattice. The learned potential PET-MAD proposed the forms. Each defect is in its lowest held charge, and a group such as OH is whole unless a note says otherwise. A layer's band edges are calculated apart, in the same functional on a k-mesh, and lined up by the potential at its inner atoms. They are the bulk material's, and lack a thin layer's confinement, though a monolayer's are those of the lone sheet. A crystal's have r²SCAN's shift from spin–orbit coupling, which nothing else has, and a glass's lie in the tails of its bands. Against 10 measured activation energies of H₂'s reaction with dangling bonds and of the H's loss, with zero-point terms, HSE06 was 0.35 eV off on average (16% of their size). That missed our marks, but beat predicting no change between like cases. The others' mean misses were: HISS 0.36 eV (17%), r²SCAN 0.39 eV (18%). At the Si and Ge of a channel, its barriers counted from H₂ in the gas were on average 0.33 eV too low (21%), and its energies to free an H atom 0.48 eV too high (18%). Some of the measured barriers count from H₂ dissolved in the oxide, which could move that first error by 0.1 eV (6%) either way. Those are all in Si, SiGe, SiC or SiO₂, and no other material's, passivant's or step's energy was checked. r²SCAN's anharmonic X–H stretches were on average 2.6% from 12 measured ones, some of them on free surfaces. That failed our check, as it did no better between like cases than predicting no change. Against 10 measured levels of dangling bonds at Si and SiC under SiO₂, HSE06 was 0.58 eV off on average (28% of the gap). That failed our check, as it did no better between like cases than predicting no change. On Si its +1/0 levels were on average 0.31 eV too low (28%), and its 0/−1 levels 0.13 eV too high (12%). On SiC those of a C adatom over a second-layer C, which may not be the measured centre, were 2.01 eV too high (62%). Against 46 measured levels of main-group defects in bulk crystals, placed in the middle of such stacks' channels, HSE06 gave a value for 43, and was 0.13 eV off on average (7% of the gap). That missed our marks, but beat predicting no change between like cases. Against 24 measured levels of transition metals placed likewise, HSE06 was 0.18 eV off on average (13% of the gap). That passed our check. Against 9 measured levels in insulators, which are less surely assigned, HSE06 gave a value for 7, and was 0.54 eV off on average (8% of the insulator's calculated gap), mostly too low. That missed our marks, but beat predicting no change between like cases. Against 36 measured valence offsets at insulators, HSE06 was 0.73 eV off on average (36% of their size), mostly too low. That missed our marks, but beat predicting no change between like cases. HSE06's isotropic hyperfine couplings were a median of 22% from 9 measured ones. That missed our marks, but beat predicting no change between like cases. For SiO₂ on Si(110), the HSE06 barrier for holes from Si into amorphous SiO₂, as a mean over its interfaces, is 0.91 eV (20%) under the median of 4 laboratories' measurements. For SiO₂ on Si(110), the HSE06 barrier for electrons from the valence edge of Si into amorphous SiO₂, as a mean over its interfaces, is 0.33 eV (8%) under the median of 2 laboratories' measurements."}, {"for": ["25%: a dangling bond on Si, backed by two O and one Si, with Si₀.₇₅Ge₀.₂₅"], "about": "Plane-wave PAW DFT, with waves that fade out about a cutoff of 510 eV and end at 561, the one k-point (¼, ¼, ¼) and 0.01 eV of Gaussian smearing. The meta-GGA r²SCAN and the screened hybrid HSE06 each relaxed all the atoms, at a fixed lattice. The learned potential PET-MAD proposed the forms. Each defect is in its lowest held charge, and a group such as OH is whole unless a note says otherwise. A layer's band edges are calculated apart, in the same functional on a k-mesh, and lined up by the potential at its inner atoms. They are the bulk material's, and lack a thin layer's confinement, though a monolayer's are those of the lone sheet. A crystal's have r²SCAN's shift from spin–orbit coupling, which nothing else has, and a glass's lie in the tails of its bands. Against 10 measured activation energies of H₂'s reaction with dangling bonds and of the H's loss, with zero-point terms, HSE06 was 0.35 eV off on average (16% of their size). That missed our marks, but beat predicting no change between like cases. The others' mean misses were: HISS 0.36 eV (17%), r²SCAN 0.39 eV (18%). At the Si and Ge of a channel, its barriers counted from H₂ in the gas were on average 0.33 eV too low (21%), and its energies to free an H atom 0.48 eV too high (18%). Some of the measured barriers count from H₂ dissolved in the oxide, which could move that first error by 0.1 eV (6%) either way. Those are all in Si, SiGe, SiC or SiO₂, and no other material's, passivant's or step's energy was checked. r²SCAN's anharmonic X–H stretches were on average 2.6% from 12 measured ones, some of them on free surfaces. That failed our check, as it did no better between like cases than predicting no change. Against 10 measured levels of dangling bonds at Si and SiC under SiO₂, HSE06 was 0.58 eV off on average (28% of the gap). That failed our check, as it did no better between like cases than predicting no change. On Si its +1/0 levels were on average 0.31 eV too low (28%), and its 0/−1 levels 0.13 eV too high (12%). On SiC those of a C adatom over a second-layer C, which may not be the measured centre, were 2.01 eV too high (62%). Against 46 measured levels of main-group defects in bulk crystals, placed in the middle of such stacks' channels, HSE06 gave a value for 43, and was 0.13 eV off on average (7% of the gap). That missed our marks, but beat predicting no change between like cases. Against 24 measured levels of transition metals placed likewise, HSE06 was 0.18 eV off on average (13% of the gap). That passed our check. Against 9 measured levels in insulators, which are less surely assigned, HSE06 gave a value for 7, and was 0.54 eV off on average (8% of the insulator's calculated gap), mostly too low. That missed our marks, but beat predicting no change between like cases. Against 36 measured valence offsets at insulators, HSE06 was 0.73 eV off on average (36% of their size), mostly too low. That missed our marks, but beat predicting no change between like cases. HSE06's isotropic hyperfine couplings were a median of 22% from 9 measured ones. That missed our marks, but beat predicting no change between like cases."}], "members": [{"member": "0%: a dangling bond on Si, backed by two O and one Si, with Si", "note": "At mid-gap HSE06 has the charge +1 when bare, and 0 with the passivant.", "HSE06": 0.54, "HISS": 0.64, "r²SCAN": 0.64}, {"member": "25%: a dangling bond on Si, backed by two O and one Si, with Si₀.₇₅Ge₀.₂₅", "HSE06": 0.49, "HISS": 0.57, "r²SCAN": 0.64}], "agreement": {"margin": 0.05, "all methods": {"on_each_member's_sign": {"agree": 2, "disagree": 0}, "on_each_pair's_order": {"agree": 0, "disagree": 0, "too_close_to_tell": 1}}, "HISS against HSE06": {"on_each_member's_sign": {"agree": 2, "disagree": 0}, "on_each_pair's_order": {"agree": 0, "disagree": 0, "too_close_to_tell": 1}, "mean_difference": 0.09, "mean_absolute_difference_as_percent_of_the_mean_size": 17.5, "mean_absolute_difference_in_changes_between_members_as_percent_of_their_mean_size": 40.0}, "r²SCAN against HSE06": {"on_each_member's_sign": {"agree": 2, "disagree": 0}, "on_each_pair's_order": {"agree": 0, "disagree": 0, "too_close_to_tell": 1}, "mean_difference": 0.125, "mean_absolute_difference_as_percent_of_the_mean_size": 24.3, "mean_absolute_difference_in_changes_between_members_as_percent_of_their_mean_size": 100.0}}}]}